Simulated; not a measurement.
{"material": "amorphous SiO₂/largely crystalline HfO₂ with an oxide layer of 75% Ga and 25% Pr", "family": "dipole layers between amorphous silica and largely crystalline hafnia", "design": {"dopant": "Ga", "codopant": "Pr", "share": 25}, "added_cations_1e14_per_cm2": {"Ga": 5.44, "Pr": 1.81}, "method": "Learned potentials made this structure. NEP89 quenched the two films, and PET-MAD relaxed them, and then, with every mass set to 25 u, melted the middle of the stack at 5000 K, held it at 3200 K for 4.5 ps, cooled it to 1400 K in 9 ps and then to 100 K, and relaxed it. r²SCAN in our DFT code at 500 eV (PAW, Γ point, dipole correction) then relaxed it for up to 12 steps, towards 0.12 eV/Å. Atoms tagged 0 stayed where the potentials put them, and those tagged 2 moved as one body. The undoped stacks' and crystalline oxides' values were calculated beforehand in our DFT code, with the same PAW files. A threshold shift is the vacuum step of a blank, which is the same stack with a layer of HfO₂, less this stack's. The learned potential is poor for open 4f shells, so it melted La in place of Pr, and only the DFT relaxation tells the two apart. There Pr is trivalent, with its 4f electrons held in the core, so their levels are left out of the gap.", "check_against_measurements": "This method missed its check: for six elements, differences between mean shifts were 0.32 V off, where 0.25 was allowed and predicting no change gives 0.44. That supports a large change's direction, and not its size. The other quantities are unchecked. No measured shift was compared for Ga. No measured shift was compared for Pr.", "limits": "There is no silicon channel, gate metal or fixed charge, and the layer was put at the interface by hand. The potentials have no explicit long-range electrostatics. PET-MAD's energies favour large dipoles more than r²SCAN's do, so it probably exaggerates differences between layers. The slab's free faces can set its gap. The melt's height is fixed by an assumed volume for each oxide, which the added thickness mostly repeats.", "note": "This is one small glass. Its step scatters from glass to glass by 0.6 to 1.2 V, depending on the layer, so only the mean of many is a prediction. A state's shares are as our DFT code divides it among the atoms, and another division would give other shares.", "caution": "Some of these results are doubtful; see the notes after them.", "zero_of_the_shifts": "The blank only adds HfO₂ to HfO₂, which should shift nothing, yet its vacuum step lies 0.26 ± 0.05 V from that of the stack with no layer, for an unknown cause. So the zero of these shifts is unsure by about that much, and those from the blank were mostly more negative than the measured ones. This layer's mean shift is negative from the blank and positive from the stack with no layer, so the calculation doesn't show which way it moves a threshold.", "threshold_shift_of_all_cells_V": {"mean": -0.034, "standard_error": 0.068, "cells": 127, "mean_from_the_stack_with_no_layer": 0.227}, "r2SCAN": {"vacuum_step_hafnia_less_silica_eV": -1.704, "slab_gap_eV": 4.078, "highest_filled_state_shares": {"O": 0.95, "Si": 0.03, "Hf": 0.0, "Ga": 0.02, "Pr": 0.0}, "lowest_empty_state_shares": {"O": 0.54, "Si": 0.02, "Hf": 0.22, "Ga": 0.17, "Pr": 0.05}, "threshold_shift_V": 0.242, "largest_force_left_eV_per_angstrom": 0.07, "dopants": {"Ga": {"effective_coordination_number": 3.88, "oxygen_bond_angstrom": 1.84, "share_of_its_oxygens_on_Si": 0.47, "share_of_its_oxygens_on_Hf": 0.53}, "Pr": {"effective_coordination_number": 6.02, "oxygen_bond_angstrom": 2.457, "share_of_its_oxygens_on_Si": 0.18, "share_of_its_oxygens_on_Hf": 0.82}}, "Si_O_Si_bridges": 42, "oxygens_on_one_Si": 12, "O_O_bonds": 0}, "structure_from_the_learned_potentials": {"cell_angstrom": [10.5, 10.5, 29.0], "elements": "O Si O O O O O O O O O O O Si Si Si O O Si Si O O O O Si Si O Si Si O Si O Si O O O O Si O Si Si O O O Si O O O O O Si O O O O O O O Si O Si O Si O O Si Si Si Si O O O Hf O O Hf Hf O O O O O O O O O O O O Hf O O O Hf O Hf O O O O O O Hf O Hf O O Hf Hf Hf O O Hf O O O Hf Hf O O O O Hf O Hf Hf O Hf O Hf O Hf O O Hf Hf O O O Hf O O O Hf Ga O O Ga Pr Ga O O O O Pr O O O O O Ga O Ga Ga", "tags": "01100111000100001100110111110001100100111000001010010110000111100011001111121122222111212221111211212221112211212222112211212122112221122211121211111111111111111111", "positions_angstrom": [[9.02, 7.674, 6.146], [8.578, 7.425, 11.989], [3.326, 6.976, 10.757], [6.569, 7.898, 8.756], [5.704, 0.952, 7.798], [5.276, 2.098, 13.888], [9.772, 6.395, 12.278], [2.67, 1.913, 9.374], [7.184, 9.766, 6.208], [5.627, 4.313, 5.58], [6.888, 3.154, 7.465], [3.365, 3.076, 11.579], [9.786, 10.264, 6.106], [10.114, 6.482, 6.484], [3.222, 9.884, 6.426], [6.782, 3.162, 5.836], [8.429, 9.93, 15.229], [2.247, 6.177, 13.145], [4.653, 4.762, 6.846], [9.652, 3.538, 6.12], [5.764, 6.149, 10.494], [1.067, 5.962, 10.504], [3.261, 10.345, 7.978], [5.224, 2.726, 9.815], [5.885, 6.058, 12.109], [2.459, 6.082, 9.742], [0.752, 10.207, 12.864], [1.691, 4.76, 13.726], [9.175, 4.836, 8.742], [6.327, 1.685, 5.346], [5.993, 0.391, 6.274], [7.666, 10.062, 10.327], [2.174, 10.07, 12.132], [0.166, 2.249, 5.979], [3.303, 5.57, 6.421], [0.631, 4.248, 12.576], [5.41, 5.811, 7.812], [2.508, 6.942, 6.838], [8.64, 8.965, 12.58], [5.479, 2.582, 15.469], [7.822, 8.723, 9.431], [2.224, 7.022, 8.431], [3.272, 8.268, 6.346], [9.987, 6.098, 8.076], [8.67, 9.215, 6.636], [1.891, 0.118, 5.805], [8.549, 7.631, 10.385], [4.352, 3.371, 7.682], [6.115, 10.024, 12.244], [10.084, 5.055, 5.674], [0.534, 0.724, 6.508], [9.64, 4.422, 10.268], [1.067, 7.062, 6.127], [2.06, 10.15, 10.49], [5.7, 4.16, 15.284], [8.748, 9.251, 8.258], [8.274, 3.358, 5.265], [9.363, 3.619, 7.704], [5.638, 2.512, 8.271], [5.753, 4.544, 12.532], [7.668, 10.213, 11.94], [4.754, 6.965, 12.876], [10.499, 5.208, 11.414], [4.597, 10.316, 5.706], [0.81, 0.624, 8.138], [6.348, 6.304, 9.011], [3.575, 3.102, 10.009], [3.241, 7.16, 12.352], [2.168, 0.381, 9.028], [7.698, 5.417, 9.006], [8.416, 0.962, 12.64], [3.095, 4.613, 9.493], [0.073, 7.636, 18.579], [9.015, 8.932, 18.154], [7.11, 8.918, 20.006], [1.942, 0.797, 23.303], [1.914, 10.321, 19.571], [8.764, 3.7, 18.027], [3.691, 7.196, 23.734], [3.691, 10.003, 23.675], [7.19, 10.005, 23.683], [7.192, 1.946, 23.733], [3.691, 4.753, 23.68], [5.616, 4.207, 18.012], [4.09, 2.173, 16.254], [3.776, 8.931, 19.833], [8.931, 4.8, 21.727], [8.994, 6.422, 18.037], [8.94, 7.521, 21.919], [8.94, 0.799, 23.305], [5.44, 10.048, 21.721], [1.681, 8.884, 18.138], [2.128, 3.798, 17.825], [5.487, 10.347, 19.634], [0.15, 8.934, 20.15], [1.941, 6.048, 23.307], [6.493, 7.072, 16.255], [7.237, 0.996, 19.944], [8.93, 10.049, 21.721], [7.166, 3.697, 20.106], [7.189, 4.756, 23.688], [5.44, 4.8, 21.726], [5.442, 0.798, 23.307], [3.76, 8.773, 16.652], [5.378, 5.328, 19.709], [3.623, 0.937, 19.899], [3.691, 1.944, 23.733], [0.192, 3.384, 22.207], [9.707, 0.235, 13.988], [1.812, 4.937, 19.633], [1.939, 4.795, 21.725], [3.212, 0.548, 12.954], [3.693, 8.634, 22.204], [1.942, 2.269, 21.915], [5.441, 7.521, 21.922], [1.938, 10.044, 21.72], [3.362, 7.565, 18.227], [8.954, 4.985, 19.595], [0.189, 10.003, 23.673], [0.192, 7.196, 23.733], [2.221, 1.05, 17.802], [6.394, 9.511, 17.507], [0.192, 8.633, 22.203], [0.174, 6.206, 19.991], [7.191, 3.389, 22.21], [8.935, 10.35, 19.613], [7.193, 7.197, 23.735], [3.692, 3.385, 22.207], [0.198, 3.669, 20.005], [7.153, 2.522, 18.464], [0.193, 1.944, 23.732], [8.94, 6.05, 23.31], [5.444, 2.271, 21.921], [7.256, 6.194, 19.824], [7.337, 7.631, 18.314], [5.442, 6.049, 23.311], [8.941, 2.273, 21.919], [0.19, 4.754, 23.678], [5.356, 7.046, 18.511], [3.68, 2.368, 18.389], [3.676, 3.658, 20.012], [1.941, 7.518, 21.917], [3.455, 6.153, 19.788], [7.191, 8.638, 22.207], [5.472, 8.626, 16.027], [1.589, 6.338, 17.888], [8.548, 1.036, 17.829], [5.512, 5.472, 16.48], [2.746, 0.237, 15.615], [5.007, 0.329, 13.326], [2.956, 3.842, 14.124], [6.803, 1.943, 16.186], [2.75, 8.646, 12.638], [0.167, 0.887, 19.454], [0.085, 2.287, 17.487], [0.971, 4.967, 15.193], [5.163, 10.095, 14.986], [5.434, 1.417, 18.328], [3.769, 6.034, 16.615], [7.262, 6.746, 12.584], [7.487, 0.207, 16.512], [0.373, 1.106, 15.374], [4.364, 3.524, 12.99], [2.199, 5.142, 16.494]]}, "structure_after_r2SCAN": {"cell_angstrom": [10.5, 10.5, 29.0], "elements": "O Si O O O O O O O O O O O Si Si Si O O Si Si O O O O Si Si O Si Si O Si O Si O O O O Si O Si Si O O O Si O O O O O Si O O O O O O O Si O Si O Si O O Si Si Si Si O O O Hf O O Hf Hf O O O O O O O O O O O O Hf O O O Hf O Hf O O O O O O Hf O Hf O O Hf Hf Hf O O Hf O O O Hf Hf O O O O Hf O Hf Hf O Hf O Hf O Hf O O Hf Hf O O O Hf O O O Hf Ga O O Ga Pr Ga O O O O Pr O O O O O Ga O Ga Ga", "tags": "01100111000100001100110111110001100100111000001010010110000111100011001111121122222111212221111211212221112211212222112211212122112221122211121211111111111111111111", "positions_angstrom": [[9.02, 7.674, 6.146], [8.522, 7.41, 11.981], [3.291, 6.907, 10.772], [6.569, 7.898, 8.756], [5.704, 0.952, 7.798], [5.068, 2.044, 13.907], [9.735, 6.401, 12.265], [2.689, 1.892, 9.382], [7.184, 9.766, 6.208], [5.627, 4.313, 5.58], [6.888, 3.154, 7.465], [3.339, 3.093, 11.572], [9.786, 10.264, 6.106], [10.114, 6.482, 6.484], [3.222, 9.884, 6.426], [6.782, 3.162, 5.836], [8.125, 9.942, 15.207], [2.134, 6.227, 13.162], [4.653, 4.762, 6.846], [9.652, 3.538, 6.12], [5.734, 6.127, 10.484], [1.004, 5.989, 10.46], [3.261, 10.345, 7.978], [5.218, 2.733, 9.813], [5.839, 6.01, 12.1], [2.417, 6.06, 9.728], [0.636, 10.071, 12.951], [1.58, 4.777, 13.681], [9.175, 4.836, 8.742], [6.327, 1.685, 5.346], [5.993, 0.391, 6.274], [7.545, 10.042, 10.326], [2.038, 10.034, 12.138], [0.166, 2.249, 5.979], [3.303, 5.57, 6.421], [0.6, 4.233, 12.49], [5.41, 5.811, 7.812], [2.508, 6.942, 6.838], [8.505, 8.955, 12.59], [5.117, 2.522, 15.488], [7.807, 8.727, 9.422], [2.224, 7.022, 8.431], [3.272, 8.268, 6.346], [9.987, 6.098, 8.076], [8.67, 9.215, 6.636], [1.891, 0.118, 5.805], [8.542, 7.652, 10.386], [4.352, 3.371, 7.682], [5.978, 10.028, 12.279], [10.084, 5.055, 5.674], [0.534, 0.724, 6.508], [9.608, 4.403, 10.26], [1.067, 7.062, 6.127], [1.952, 10.155, 10.496], [5.369, 4.097, 15.302], [8.748, 9.251, 8.258], [8.274, 3.358, 5.265], [9.363, 3.619, 7.704], [5.638, 2.512, 8.271], [5.73, 4.496, 12.541], [7.518, 10.202, 11.932], [4.692, 6.887, 12.89], [10.455, 5.221, 11.38], [4.597, 10.316, 5.706], [0.81, 0.624, 8.138], [6.348, 6.304, 9.011], [3.567, 3.101, 10.007], [3.19, 7.136, 12.354], [2.168, 0.381, 9.028], [7.698, 5.417, 9.006], [8.294, 0.949, 12.614], [3.039, 4.588, 9.468], [-0.432, 7.54, 18.566], [8.513, 8.83, 18.139], [6.607, 8.838, 19.997], [1.421, 0.724, 23.289], [1.448, 10.235, 19.549], [8.307, 3.581, 18.038], [3.17, 7.122, 23.721], [3.17, 9.929, 23.662], [6.668, 9.931, 23.67], [6.672, 1.873, 23.72], [3.17, 4.68, 23.667], [5.101, 4.125, 18.008], [3.697, 2.121, 16.219], [3.266, 8.87, 19.808], [8.41, 4.727, 21.713], [8.489, 6.315, 18.022], [8.419, 7.448, 21.906], [8.419, 0.726, 23.292], [4.919, 9.975, 21.708], [1.184, 8.782, 18.14], [1.618, 3.697, 17.798], [4.994, 10.272, 19.636], [-0.372, 8.842, 20.138], [1.42, 5.974, 23.294], [6.015, 6.993, 16.278], [6.755, 0.904, 19.945], [8.409, 9.975, 21.708], [6.652, 3.614, 20.091], [6.668, 4.682, 23.675], [4.919, 4.726, 21.713], [4.921, 0.725, 23.293], [3.279, 8.715, 16.606], [4.86, 5.257, 19.699], [3.13, 0.884, 19.906], [3.17, 1.87, 23.72], [-0.329, 3.311, 22.194], [9.484, 0.124, 13.972], [1.298, 4.85, 19.621], [1.418, 4.722, 21.711], [3.002, 0.571, 12.969], [3.172, 8.56, 22.191], [1.421, 2.196, 21.902], [4.92, 7.447, 21.908], [1.418, 9.971, 21.706], [2.859, 7.49, 18.19], [8.443, 4.89, 19.572], [-0.332, 9.93, 23.659], [-0.329, 7.122, 23.72], [1.789, 0.949, 17.77], [5.946, 9.435, 17.475], [-0.329, 8.559, 22.19], [-0.333, 6.117, 19.976], [6.67, 3.316, 22.197], [8.45, 10.242, 19.603], [6.672, 7.124, 23.722], [3.171, 3.311, 22.193], [-0.296, 3.58, 20.001], [6.695, 2.405, 18.464], [-0.328, 1.871, 23.719], [8.419, 5.976, 23.297], [4.922, 2.198, 21.908], [6.747, 6.106, 19.805], [6.837, 7.537, 18.303], [4.921, 5.975, 23.298], [8.42, 2.199, 21.906], [-0.331, 4.68, 23.665], [4.847, 7.001, 18.533], [3.212, 2.292, 18.378], [3.166, 3.588, 19.997], [1.42, 7.445, 21.904], [2.924, 6.087, 19.759], [6.67, 8.565, 22.194], [5.004, 8.551, 16.027], [1.078, 6.242, 17.854], [8.099, 0.915, 17.838], [5.044, 5.39, 16.484], [2.392, 0.215, 15.549], [4.792, 0.286, 13.324], [2.845, 3.886, 14.096], [6.396, 1.862, 16.251], [2.758, 8.654, 12.591], [-0.304, 0.786, 19.435], [-0.357, 2.135, 17.504], [0.713, 4.942, 15.058], [4.823, 10.026, 14.978], [4.95, 1.329, 18.336], [3.309, 5.955, 16.636], [7.216, 6.708, 12.56], [7.075, 0.099, 16.482], [0.071, 1.046, 15.371], [4.288, 3.549, 13.008], [1.736, 5.062, 16.505]]}, "notes_on_the_results": {"known_limit": "Where our DFT code holds a lanthanide's 4f shell in the core, it uses pslibrary's PAW files with an added f projector. That projector was set by agreement with VASP, so a repeat in VASP isn't wholly independent. "}, "run_times": ["melt and quench of 2 cells with the learned potential PET-MAD, 64 runs (164 atoms): 2,189 to 5,315 s each on 4 vCPUs (AMD EPYC, Intel Xeon).", "r²SCAN relaxation in our DFT code, 127 runs (164 atoms): 112 to 1,288 s each on 16 vCPUs (AMD EPYC, Intel Xeon).", "HSE06 single point in our DFT code, 4 runs (164 atoms): 423 to 804 s each on 16 vCPUs (AMD EPYC, Intel Xeon).", "r²SCAN relaxation in our DFT code (164 atoms): 599 s on 16 vCPUs (AMD EPYC)."]}